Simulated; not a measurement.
{"formula": "Bi2Te2Se", "space_group": "P2_1/m", "property": "refractive index and optical absorption", "method": {"name": "r²SCAN+rVV10 by independent particles, moved to HSE06's gap, without excitons, local fields, phonons or spin–orbit coupling", "program": "dft", "known_error": "In our test on PbTe, whose gap spin–orbit coupling nearly closes, this method falsely made it a solar cell of 28% efficiency."}, "notes": ["If p, d or f levels of Bi and Te form a band edge, spin–orbit coupling mixes them, which can brighten a weak or forbidden transition, though not one that parity forbids, and can shrink the spread between polarisations.", "The onsets share the error of HSE06's gap. In our tests on 56 compounds of Tl, Pb or Bi, HSE06 without spin–orbit coupling missed the measured gap by 0.5 eV on average, and was usually too wide.", "Coordinates of k are in the reciprocal axes of the conventional cell.", "The remaining notes are on the crystal's structure and ground state.", "The ground state's two gaps alone don't show whether spin–orbit coupling has inverted the bands.", "Without spin–orbit coupling, the gap in r²SCAN+rVV10 of a compound of Pb, Bi or Po can be far wider than the real one, as it is in PbTe and Bi₂Te₃.", "With spin–orbit coupling a gap in r²SCAN+rVV10 is usually too narrow, unless the bands are inverted, so it needn't be nearer the real one than the gap without."], "caution": "Some of these results are doubtful; see the notes after them.", "values": {"refractive_index_at_long_wavelengths": 4.72, "electronic_permittivity": 22.6, "refractive_index_at_589_nm": 4.88, "refractive_index_at_589_nm_by_polarisation": {"along a": 4.05, "along b": 4.91, "perpendicular to the ab plane": 5.67}, "birefringence_at_long_wavelengths": 1.238, "birefringence_at_589_nm": 1.621, "abbe_number": null, "onset_of_direct_absorption_at_1_per_μm_eV": 1.02, "onset_above_band_gap_eV": 0.41, "onset_of_direct_absorption_at_10_per_μm_eV": 1.29, "direct_absorption_at_589_nm_per_μm": 57, "efficiency_of_an_ideal_solar_cell_0.5_μm_thick_by_direct_absorption_percent": 14.4}, "structure": {"cell": {"a": 6.26, "b": 4.349, "c": 12.386, "beta": 101.61}, "sites": [["Bi", "2e", 0.1125, 0.25, 0.1495], ["Bi", "2e", 0.2796, 0.25, 0.5878], ["Te", "2e", 0.6333, 0.25, 0.2397], ["Te", "2e", 0.8106, 0.25, 0.6152], ["Se", "2e", 0.7451, 0.25, 0.9628]], "relaxed_in": "r²SCAN+rVV10", "starting_structure": "a calculated one from the Alexandria database"}, "ground_state": {"method": "r²SCAN+rVV10", "program": "dft", "energy_above_hull_meV_per_atom": 95, "magnetic_order": "none"}, "notes_on_the_results": {"notes": ["Spin–orbit coupling takes much of HSE06's gap, so this spectrum, which lacks it, may be far from the real one.", "Every transition is moved up by 0.22 eV, which makes the least direct gap 1.02 eV, as in HSE06. The band gap in HSE06 is 0.61 eV, and without phonons nothing is absorbed between the two.", "The transition across r²SCAN+rVV10's least direct gap, at a point near k = (0.5, 0.43, −0.03), is weak: its Kane energy 2|p|²/m is 0.95 eV, as a mean over polarisations. The first transition at that point whose mean Kane energy is 1 eV or more lies 0.37 eV higher.", "Some polarisation reaches 1 per μm at 1.02 eV, and at 1.14 eV all of them do, a spread of 0.12 eV. The first polarisation lies at 5° from a and the last along b, 90° apart.", "Up to 8 eV, the mean ε₂, smoothed, has peaks of 28 at 1.8 eV and 31 at 2.6 eV.", "Light of 589 nm lies above the direct gap, so the index there is the real part of a complex one, which we haven't tested and which can change fast with the wavelength. The mean index doesn't rise from 656 nm to 486, where it is 5.31 and 4.57, so it has no Abbe number.", "The mean indices, the absorption, its onsets and the efficiency are from n and k averaged over the three principal polarisations, whose permittivities are the eigenvalues of the complex tensor. The electronic permittivity is the mean of those eigenvalues in the static limit, and so needn't be the mean index squared. At 589 nm the three polarisations have indices of 4.05, 4.91 and 5.67, and coefficients 4πk/λ of 108, 32 and 31 per μm. The onsets that are given for single polarisations are for linear ones, which needn't be these. Where the polarisations differ much, a real film or powder can be far from their mean, depending on its grains' size and orientation. Strong transitions at lower photon energies push at least one polarisation's ε₁ near or below zero there. Local fields and those transitions' lifetimes would move and weaken that resonance, so the values at this wavelength are only rough.", "Sunlight (AM1.5G) offers 61.9 mA/cm² above the band gap of 0.61 eV, of which a film 500 nm thick on a mirror, with no reflection at its front, absorbs 46.9 by direct transitions. With only the radiative loss of a perfect absorber with that gap, a film's efficiency would be 14.4%.", "Spin–orbit coupling, which is left out, narrows the least direct gap by 0.65 eV, and may move the onsets by as much. A solar cell's efficiency could be far from this one.", "Spin–orbit coupling may invert these bands, which would make this spectrum's edge false.", "The remaining notes are on the crystal's structure and ground state.", "Started from a learned potential's guess instead, DFT relaxes the crystal into another form, with space group P2_1/m and 34.88 Å³ per atom, which is 52 meV per atom lower.", "The crystal lies 95 meV per atom above another structure of this formula, one from the Materials Project in space group R-3m."]}, "run_times": {"this_property": ["HSE06 single point with band energies (10 atoms, 50 k-points, bands at 15 k-points): 54 s on 16 vCPUs (AMD EPYC).", "r²SCAN+rVV10 single point with independent-particle optics, 2 runs (10 atoms, 96 k-points): 40 s (1 k-point for the optics, 17 empty bands) and 29 min (58 empty bands) on 4 vCPUs (AMD EPYC).", "Together these used 2.2 vCPU-hours."]}}